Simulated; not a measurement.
{"formula": "Zr3Ni4Bi2Sb2", "space_group": "I-42m", "property": "effective masses", "method": {"name": "r²SCAN without spin–orbit coupling or phonons, as the bare bands' conductivity masses, averaged over each edge's carriers at 300 K", "program": "The DFT code and BoltzTraP2 26.3.1", "known_error": "We have no test on the edges of a gap that may lie between d levels, whose masses depend strongly on the functional."}, "notes": ["A carrier's mass is the harmonic mean over directions.", "The distance to the next band is the least at one k-point, among the states within 0.1 eV of the edge.", "Spin–orbit coupling on its heavy atoms can change the masses markedly.", "Coordinates of k are in the reciprocal axes of the conventional cell."], "caution": "The crystal's structure or ground state is in some doubt; see the notes after the results.", "structure": {"cell": {"a": 6.155, "c": 12.026}, "sites": [["Zr", "2a", 0, 0, 0], ["Zr", "4d", 0, 0.5, 0.25], ["Ni", "8i", 0.2365, 0.2365, 0.1256], ["Bi", "4e", 0, 0, 0.2686], ["Sb", "4c", 0, 0.5, 0]], "relaxed_in": "r²SCAN", "starting_structure": "a calculated one from the Open Quantum Materials Database"}, "values": {"electron_mass_mₑ": 0.85, "electron_masses_by_direction_mₑ": {"in the ab plane": 1.4, "along c": 0.47}, "electron_density_of_states_mass_mₑ": 2.1, "effective_density_of_conduction_states_at_300_K_per_cm3": 7.5e+19, "conduction_bottom_at": "near k = (0.07, 0, 1)", "distance_to_the_next_conduction_band_eV": 0.0, "hole_mass_mₑ": 1.1, "hole_masses_by_direction_mₑ": {"in the ab plane": 1.1, "along c": 1.2}, "hole_density_of_states_mass_mₑ": 1.9, "effective_density_of_valence_states_at_300_K_per_cm3": 6.8e+19, "valence_top_at": "Γ", "distance_to_the_next_valence_band_eV": 0.02}, "ground_state": {"method": "r²SCAN", "program": "dft", "energy_above_hull_meV_per_atom": 20, "magnetic_order": "none"}, "notes_on_the_results": {"notes": ["The remaining notes are on the crystal's structure and ground state.", "The crystal lies 20 meV per atom above another structure of this formula, one from OQMD in space group I-42m too but with its atoms arranged differently.", "Without spin–orbit coupling, a narrow gap in r²SCAN of a compound of Sb, Te, Hg or Tl can be too wide as well as too narrow."]}, "run_times": {"this_property": ["r²SCAN single point with band energies (11 atoms, 5×5×5 k-mesh, bands at 30 k-points): 21 s on 4 vCPUs (AMD EPYC).", "r²SCAN single point with band energies, 5 runs (11 atoms, 5×5×5 k-mesh): from 19 s (bands at 190 k-points) to 41 s (bands at 320 k-points) on 16 vCPUs (AMD EPYC), summing to 2.4 min.", "BoltzTraP2, band interpolation and Boltzmann transport (11 atoms, 8 bands, 589 irreducible k-points): 15 s on 4 vCPUs (Intel Xeon).", "Together these used 41 vCPU-minutes."]}}